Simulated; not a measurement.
{"formula": "CsBC3ClF9", "space_group": "P2_13", "property": "effective masses", "method": {"name": "r²SCAN without spin–orbit coupling or phonons, as the bare bands' conductivity masses, averaged over each edge's carriers at 300 K", "program": "The DFT code and BoltzTraP2 26.3.1"}, "notes": ["The distance to the next band is the least at one k-point, among the states within 0.1 eV of the edge.", "A density-of-states mass gives the effective density of states at 300 K, and can lie under the conductivity mass where a band isn't parabolic.", "Spin–orbit coupling splits a degenerate valence top, and in our tests on nine cubic crystals made the holes' density-of-states mass 1.8 times lighter.", "Values are capped at 50 mₑ. A heavier mass is only rough, and the interpolation's noise can make it far too light.", "The remaining notes are on the crystal's structure and ground state.", "The gap of a halide in r²SCAN is typically 25 to 35% too narrow, by our tests."], "caution": "Some of these results are doubtful; see the notes after them.", "structure": {"cell": {"a": 9.706}, "sites": [["Cs", "4a", 0.0551, 0.0551, 0.0551], ["B", "4a", 0.508, 0.508, 0.508], ["C", "12b", 0.0097, 0.9289, 0.6473], ["Cl", "4a", 0.6198, 0.6198, 0.6198], ["F", "12b", 0.0131, 0.7418, 0.9497], ["F", "12b", 0.0582, 0.3065, 0.8432], ["F", "12b", 0.0961, 0.1969, 0.3614]], "relaxed_in": "r²SCAN", "starting_structure": "a measured one from the Crystallography Open Database"}, "values": {"electron_mass_mₑ": 6.6, "electron_density_of_states_mass_mₑ": 5.4, "effective_density_of_conduction_states_at_300_K_per_cm3": 3.1e+20, "conduction_bottom_at": "Γ", "distance_to_the_next_conduction_band_eV": 0.0, "hole_mass_mₑ": "over 50", "hole_density_of_states_mass_mₑ": "over 50", "valence_top_at": "R", "distance_to_the_next_valence_band_eV": 0.0}, "ground_state": {"method": "r²SCAN", "program": "dft", "energy_above_hull_meV_per_atom": 345, "magnetic_order": "none"}, "notes_on_the_results": {"notes": ["The valence band comes within 0.02 eV of its top at Γ too.", "Holes, whose edge lies at R: 120 mₑ in all directions. Their band comes within 0.02 eV of that edge at Γ, where the gap counts as direct. Their density-of-states mass, with all bands and valleys, is 52 mₑ. Four bands meet at the edge, to within 5 meV."], "on_the_method": {"known_error": "We have no test on bands as narrow as its electrons' and holes', whose masses depend strongly on the functional, and whose real carriers often hop as small polarons."}}, "run_times": {"this_property": ["r²SCAN single point with band energies, 6 runs (60 atoms, 3×3×3 k-mesh): from 10 s (bands at 1 k-point) to 5.8 min (bands at 320 k-points) on 16 vCPUs (AMD EPYC), summing to 13 min.", "BoltzTraP2, band interpolation and Boltzmann transport (60 atoms, 12 bands, 53 irreducible k-points): 4 s on 4 vCPUs (AMD EPYC).", "Together these used 3.5 vCPU-hours."]}}